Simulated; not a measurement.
{"formula": "Ti6ZnBi", "space_group": "Pm-3", "property": "magnetic ground state among collinear orders", "method": {"name": "r²SCAN", "program": "dft", "known_error": "On metals with no moment on V to Ni or in an f shell in our tests, it told rightly whether a magnet has a net moment or is an antiferromagnet in 4 of 7, gave moments to 7 of 18 that have no magnetic order, and made weak magnets' moments several times too large. Its competing phases and elements may have used any of our builds. Put on one zero, their energies agreed within 0.13 meV per atom in nine of ten, but about one magnetic run in fifty ended in another state."}, "notes": ["The moments are spins alone, and a site's is that within a sphere whose radius is about 0.4 of its atom's shortest bond.", "The values with spin–orbit coupling rest on a further run, with no atom moved and the spins started along c. All the others leave it out.", "r²SCAN can give a metal moments that are too large, or that the real one lacks, and can choose the wrong order."], "caution": "Some of these results are doubtful; see the notes after them.", "structure": {"cell": {"a": 5.194}, "sites": [["Ti", "6f", 0.2401, 0, 0.5], ["Zn", "1a", 0, 0, 0], ["Bi", "1b", 0.5, 0.5, 0.5]], "relaxed_in": "r²SCAN", "starting_structure": "a calculated one from the Open Quantum Materials Database"}, "values": {"magnetic_order": "antiferromagnetic", "kind_of_order_is_decided_in_this_method": false, "net_moment_μB_per_formula_unit": 0.0, "site_moments_μB": {"Ti": [0.52, -0.52]}, "with_spin_orbit": {"sizes_of_spin_moments_μB": {"Ti": 0.51}}, "without_it_on_the_same_k_points": {"sizes_of_spin_moments_μB": {"Ti": 0.51}}, "list_of_orders": [{"order": "spins opposed in half of the Ti–Ti pairs at 2.50 Å and half at 2.68 Å (0.6 μB on only 2/3 of the Ti)", "energy_meV_per_magnetic_atom": -1.5}, {"order": "the ground state's order (spins opposed in none of the Ti–Ti pairs at 2.50 Å and all at 2.68 Å)", "energy_meV_per_magnetic_atom": -0.5}, {"order": "parallel spins (0.3 μB on Ti)", "energy_meV_per_magnetic_atom": 0}, {"order": "spins opposed in 1/3 of the Ti–Ti pairs at 2.50 Å and 1/3 at 2.68 Å (0.2 μB on Ti)", "energy_meV_per_magnetic_atom": 3.3}, {"order": "spins opposed in all of the Ti–Ti pairs at 2.50 Å and all at 2.68 Å (0.3 μB on Ti)", "energy_meV_per_magnetic_atom": 5.0}]}, "ground_state": {"method": "r²SCAN", "program": "dft", "energy_above_hull_meV_per_atom": 41}, "notes_on_the_results": {"notes": ["By their coarse meshes of k-points, the list's energies can be several meV off.", "The magnetic order is undecided, since the lowest states are too close to rank with confidence. One of them has a net moment of 2.6 μB per formula unit, and the values are for another. Spins are parallel out to 2.49 Å, and opposed in all of the Ti–Ti pairs at 2.70 Å and in half at 3.18 Å. The spins form (111) layers 1.6 Å apart, two up and two down.", "This is the lowest state found from ten collinear starts. The list's distances and energies, per Ti, are from rougher runs with fewer k-points, on the structure relaxed from parallel spins. With the two compared states relaxed and with the full k-points, this state lies 3.4 meV per Ti below parallel spins. The order that is lowest in the list has no final run to set against this one, so the pattern of the opposed spins is in doubt. The list leaves out further states, from +4.2 up.", "In its magnetic order, a distortion strains the crystal by up to 0.2% and shifts atoms by up to 0.03 Å, which is averaged out in the structure that is given."]}}